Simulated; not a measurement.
{"step": "Co(acac)3* → Co(CH3C(O)CHC(CH2)O)(acac)2* + H*", "covered_by": "H*, 9 in the cell, or 6.1 a nm²", "abbreviations": {"acac": "acetylacetonate, C5H7O2"}, "face": "CoSi₂(111)", "about": "Part of a network of reactions for the thermal atomic layer deposition of CoSi2 on itself. The slab was cut from the crystal at rev-vdW-DF2's lattice (a = 5.349 Å), and is 10.7 Å thick, with its lowest 50% of atoms held and Si outermost. In rev-vdW-DF2 it had the lowest surface energy of 18 endings of 9 low-index faces that aren't polar, each in its smallest cell, at chemical potentials midway between those of the film's equilibria with its two neighbouring solids. In rev-vdW-DF2's tests of this slab with Cl, CO and an adatom, a finer k-mesh than the energies' moved an energy of adsorption by up to 0.02 eV (1.6%), a wider cell (where the site was the same) by 0.01 eV (1.2%), and more held layers by 0.09 eV (7.5%), where the percentages are of those energies' mean size.", "method": "Plane-wave PAW DFT in our DFT code. rev-vdW-DF2 made the structures and vibrations, from starts that learned potentials proposed, and r²SCAN+rVV10, optB88-vdW and RPBE are single points on those structures. optB88-vdW is close kin to rev-vdW-DF2, so their agreement shows little. RPBE has no dispersion, so it binds large fragments too weakly, to the slab and to each other. A star marks what is adsorbed. Energies are electronic, with no zero-point energy unless they say so. PET-MAD ran with D3 dispersion. The slab is Co48Si96, with its lowest 72 atoms held, in a cell of 1.49 nm² by 32.5 Å, with a dipole correction. Its k-mesh is 2×2 shifted for structures and 3×3 shifted for energies, which are extrapolated from a Gaussian smearing of 0.2 eV. Each energy had a search for lower electronic states. rev-vdW-DF2's also tested for a magnet, and the other methods have spin only where it found one. In a bond or a structure the slab's atoms are marked (s) and the layer's (l), and z is from the slab's highest atom under the layer alone. Atoms count as bonded within 1.22 times the sum of their covalent radii plus 0.1 Å, and hollows of different stacking aren't told apart. Wavenumbers are with the slab held still, so by the reduced mass the stretch of a bond to one of its atoms is too low, by up to about half where that atom is much the lighter. The layer is held still too, so the stretch of a heavy atom's bond to one of its light atoms can be several times too low. The layer's copies are spectators, and whatever the equation names is added to them. Every structure has that same count, which stay whole on the slab but are arranged anew, and its energy is taken against the layer alone, as its own search arranged it, which needn't be the lowest way. What is added can squeeze the spectators into the rest of a small cell, which can cost more than on a wide face at this coverage. Only a metal atom that is added, bare or in a complex, may bond to spectators, and not if one of its ligands is their like. Any other bond to one counts as another species, and so as another step. Whether such a layer would form, or last at a process's temperature, isn't tested here. Each reactant and product is at its lowest found, in a cell of its own with the whole layer. But Co(acac)3* was sought by landing the free molecule, so a lower form may lie behind a barrier. A path may pass through such a form, and the values still count from the given one.", "the_layer_alone_in_rev-vdW-DF2": {"copies_by_their_bonds": {"H to 1 Co and 1 Si": 9}}, "search": "The learned potential PET-MAD began 18 scans and 40 guesses with the bonds half made, tried tops in 64 further arrangements of the spectators, and refined the lowest. DFT tried 3 of its lowest paths, and a lower one may exist. Moves between sites, of the spectators too, are taken to be faster than the step.", "known_errors": ["Against 15 barriers of small molecules on Ru, Rh, Ir and NiAl, derived from measurements (three are those of functionals that match molecular beams, one of them RPBE), the mean absolute error was 0.41 eV (46% of the mean size) in rev-vdW-DF2, 0.50 (55%) in r²SCAN+rVV10, 0.35 (39%) in optB88-vdW and 0.16 (18%) in RPBE. On average rev-vdW-DF2 put the 7 from the gas 0.56 eV (77%) too low, the 5 splittings on the surface 0.29 eV (31%) too low and the 3 recombinations 0.28 eV (22%) too high. In rev-vdW-DF2, 29 differences between them of over 0.2 eV (0.87 on average) were 58% off, and 86% had the right sign. So rev-vdW-DF2 missed our pass mark (0.2 eV and 25%, with differences under 50% off and 85% right in sign). RPBE met it. Trends between faces are barely tested. No measured case had a halogen, a precursor or a large ligand, or was on Mo or a silicide.", "In all 26 whole reactions that were checked against tabulated enthalpies (of metal halides, carbonyls and RuO₄), all four methods put the way from the gaseous precursor to the film too far uphill, by a mean 1.6 to 1.9 eV a molecule (47% to 57% of the mean size). Their spread doesn't show this error, and how it's shared among the steps is unknown.", "That check is of clean faces. Among spectators only two values were checked, water's binding among O on Ru and CO's barrier to burning among O on Rh (with 0.44 of a layer, against the measured 0.5), and the mean absolute error was 0.18 eV (20% of the mean size) in rev-vdW-DF2, 0.33 (37%) in r²SCAN+rVV10, 0.18 (21%) in optB88-vdW and 0.27 (30%) in RPBE. These are too few for a pass.", "A lower arrangement may exist. A fragment that is no step's reactant has seldom had such a start.", "Of 161 random states and tops on covered faces, a search twice as long from another seed found one lower by over 0.1 eV for 29 (18%), by 1.12 eV at most, and only a higher one for 25. It found one for 1 of the 2 that had none.", "In 14 random cases with no spin in the narrower cells, VASP's r²SCAN+rVV10 gave the saddles' heights over their two ends within 0.008 eV of this program's on average (1.0% of their mean size), and 0.04 eV at worst."], "outcome": "The top is a saddle that was converged on DFT's forces, with a negative curvature along its mode. DFT relaxations from its two sides gave the structures before and after it. Those could stop at 0.05 eV/Å, so either may be a shelf and no true minimum.", "top_above_the_reactants_eV": {"covered": {"rev-vdW-DF2": 0.98, "r²SCAN+rVV10": 0.95, "optB88-vdW": 0.88, "RPBE": 0.79, "range": "0.19 eV, 21% of their mean size (0.10 eV without RPBE)"}, "clean": {"rev-vdW-DF2": 0.94, "r²SCAN+rVV10": 0.87, "optB88-vdW": 1.05, "RPBE": 0.96}}, "top_above_the_free_molecule_eV": {"covered": {"rev-vdW-DF2": 0.28, "r²SCAN+rVV10": -0.05, "optB88-vdW": -0.02, "RPBE": 2.64, "range": "2.69 eV, 360% of their mean size (0.33 eV without RPBE)", "signs": "differ"}, "clean": {"rev-vdW-DF2": 0.01, "r²SCAN+rVV10": -0.4, "optB88-vdW": -0.03, "RPBE": 2.49}}, "rise_of_the_top_from_the_clean_face_eV": {"rev-vdW-DF2": 0.27, "r²SCAN+rVV10": 0.35, "optB88-vdW": 0.01, "RPBE": 0.15, "range": "0.34 eV, 174% of their mean size (0.34 eV without RPBE)", "signs": "too near zero to tell"}, "rates": {"about": "By transition-state theory, at kT/h over the highest in free energy of the top and the two sides, with no tunnelling, diffusion or count of equivalent paths. Where two fragments meet, a constant is per site, and is to be multiplied by both coverages. The adsorbate's atoms vibrate harmonically on a rigid slab, with imaginary modes and those under 50 cm⁻¹ raised to that, which understates the entropy of what is loosely bound. They leave out the layer's own vibrations and the entropy of its arrangements. The products apart have no energy here, so no rise to them is counted.", "°C": [200, 300, 400], "forward": {"rev-vdW-DF2_zero_point_change_to_the_top_eV": -0.24, "rev-vdW-DF2_prefactor_over_the_top_at_300_°C_per_s": "2.5e+14", "log10_rate_constant_per_s": {"rev-vdW-DF2": [6.3, 7.9, 8.9], "r²SCAN+rVV10": [6.7, 8.1, 9.2], "optB88-vdW": [7.4, 8.8, 9.7], "RPBE": [8.4, 9.6, 10.4], "range": [2.1, 1.7, 1.5], "range_without_RPBE": [1.1, 0.9, 0.8]}}, "from_the_gas": {"about": "Of an ideal gas that is trapped at every collision, and then either leaves or takes this step, on 15 sites a nm². It assumes a free way to where the path begins, which may be a ready hole in the layer, so the real chance may be orders of magnitude lower.", "collisions_per_site_and_s_at_10_Pa": [4300.0, 3900.0, 3600.0], "log10_chance_per_collision_if_the_way_in_is_free": {"rev-vdW-DF2": [-7.7, -7.4, -7.2], "r²SCAN+rVV10": [-4.2, -4.6, -4.7], "optB88-vdW": [-4.6, -4.9, -5.0], "RPBE": [-32.9, -28.2, -24.9], "range": [28.7, 23.6, 20.2], "range_without_RPBE": [3.5, 2.8, 2.5]}}}, "in_rev-vdW-DF2": {"apart": {"Co(acac)3*": "C to 1 Si; C to 1 Co; O to 1 Si", "H*": "H to 1 Si"}, "along_the_path": {"before": {"eV_against_the_top_on_the_structures_mesh": -0.71, "parting_C25–H27_Å": 1.1, "bonded": "O to 1 Si (×2)"}, "top": {"eV_against_the_top_on_the_structures_mesh": 0.0, "parting_C25–H27_Å": 1.53, "bonded": "H to 1 Co and 1 Si; O to 1 Si (×2)"}, "after": {"eV_against_the_top_on_the_structures_mesh": -0.51, "parting_C25–H27_Å": 2.44, "bonded": "C to 1 Si; H to 1 Co and 1 Si; O to 1 Si (×2)"}}, "at_the_top": {"bonds_to_the_slab_Å": {"H27–Co(s)": [1.82], "H27–Si(s)": [1.87], "O29–Si(s)": [1.84], "O43–Si(s)": [1.74]}, "own_bonds_Å": {"C2–C6": 1.51, "Co1–O7": 2.03, "C6–O7": 1.27, "C6–C8": 1.41, "C8–C10": 1.4, "C10–C11": 1.51, "Co1–O15": 1.85, "C10–O15": 1.28, "C16–C20": 1.5, "Co1–O21": 1.9, "C20–O21": 1.29, "C20–C22": 1.4, "C22–C24": 1.41, "C24–C25": 1.39, "Co1–O29": 1.98, "C24–O29": 1.39, "C30–C34": 1.51, "Co1–O35": 1.93, "C34–O35": 1.26, "C34–C36": 1.43, "C36–C38": 1.37, "C38–C39": 1.49, "C38–O43": 1.34}, "bader_charge_e": -1.34, "bader_charges_e": {"Co1": 1.25, "C2": 0.01, "C6": 0.8, "O7": -1.11, "C8": -0.07, "C10": 0.73, "C11": 0.02, "O15": -1.07, "C16": 0.01, "C20": 0.72, "O21": -1.08, "C22": -0.05, "C24": 0.5, "C25": -0.08, "O29": -1.27, "C30": 0.0, "C34": 0.82, "O35": -1.09, "C36": -0.03, "C38": 0.64, "C39": 0.01, "O43": -1.36}, "work_function_eV": {"the_layer_alone": 4.53, "with_it": 3.7}, "moment_of_the_cell_μB": 1.06, "wavenumbers_cm-1": "1052i 26 35 45 48 52 59 68 75 79 84 89 94 104 109 112 130 144 158 163 168 184 197 208 209 216 222 243 250 267 281 287 310 329 350 371 379 417 429 435 446 468 501 522 533 540 577 588 601 622 644 646 654 669 684 746 756 756 859 877 903 923 924 927 928 977 986 987 992 997 1000 1001 1004 1006 1012 1013 1015 1094 1158 1169 1185 1232 1250 1257 1317 1332 1334 1339 1344 1346 1348 1382 1397 1405 1406 1407 1413 1420 1421 1422 1424 1427 1457 1462 1497 1501 1523 1553 1576 2845 2934 2938 2950 2952 2971 2989 2993 3004 3009 3035 3038 3041 3042 3049 3049 3075 3084 3106 3126", "to_the_nearest_spectators_Å": ["O21–H(l) 2.37", "O35–H(l) 2.44", "H27–H(l) 2.47"], "structure_Å": "Co1 0.00 0.00 3.25; C2 -1.60 -1.26 7.03; H3 -2.67 -1.20 6.76; H4 -1.33 -2.33 7.01; H5 -1.46 -0.87 8.04; C6 -0.79 -0.52 5.99; O7 -0.87 -0.96 4.81; C8 -0.02 0.59 6.39; H9 -0.04 0.87 7.44; C10 0.81 1.35 5.55; C11 1.63 2.48 6.12; H12 1.43 2.64 7.19; H13 1.40 3.41 5.57; H14 2.70 2.27 5.98; O15 0.98 1.17 4.29; C16 -3.48 2.27 3.42; H17 -3.19 2.76 4.36; H18 -4.54 1.99 3.46; H19 -3.36 3.02 2.61; C20 -2.59 1.10 3.15; O21 -1.32 1.36 3.18; C22 -3.13 -0.17 2.90; H23 -4.18 -0.34 3.14; C24 -2.35 -1.29 2.56; C25 -2.77 -2.62 2.57; H26 -2.00 -3.39 2.67; H27 -2.81 -2.87 1.06; H28 -3.75 -2.85 3.01; O29 -1.09 -1.09 2.00; C30 3.08 -2.81 3.97; H31 3.96 -3.08 3.37; H32 3.41 -2.76 5.02; H33 2.30 -3.57 3.87; C34 2.54 -1.47 3.55; O35 1.30 -1.42 3.27; C36 3.42 -0.34 3.54; H37 4.31 -0.40 4.17; C38 3.23 0.81 2.82; C39 4.04 2.04 3.05; H40 3.36 2.90 3.13; H41 4.69 2.23 2.17; H42 4.66 1.96 3.95; O43 2.28 0.89 1.88; Co(s) -2.09 -2.95 -0.61; Si(s) -4.25 -2.95 -0.12; Si(s) -0.97 -1.05 0.17; Si(s) 2.35 0.87 0.15; H(l) -1.63 1.47 0.83; H(l) 1.54 -1.67 0.85; H(l) -4.99 -1.72 0.85"}}, "notes": ["The two faces' tops are bound in unlike ways, so their difference includes a change of path.", "In RPBE the reactant lies above the free molecule at this structure, so barriers and rates from that state mean little there."], "doubts": ["The barrier to getting through the layer from the gas has no estimate here, and may be what limits this step."], "run_times": ["a search for a fragment's layers with the learned potential PET-MAD (179 atoms): 4,039 s on 16 vCPUs (Intel Xeon).", "anneals by molecular dynamics, and relaxations with a learned potential, and not DFT (153 atoms): 108 s on one shared H100.", "relaxations with a learned potential, and not DFT (153 atoms): 1 s on one shared H100.", "rev-vdW-DF2 relaxation of a slab in our DFT code, 4 runs (153 atoms): 73 to 354 s each on 16 vCPUs (AMD EPYC, Intel Xeon).", "rev-vdW-DF2 single point on a slab in our DFT code, with a search for lower electronic states, 3 runs (153 atoms): 175 to 980 s each on 16 vCPUs (AMD EPYC, Intel Xeon).", "a search for a fragment's poses with the learned potential PET-MAD (187 atoms): 3,023 s on 16 vCPUs (AMD EPYC).", "a search for a step's saddles with the learned potential PET-MAD, 2 runs (187 to 196 atoms): 4,091 to 4,458 s each on 16 vCPUs (AMD EPYC).", "a search for a fragment's poses among spectators with the learned potential PET-MAD (196 atoms): 1,065 s on 16 vCPUs (Intel Xeon).", "rev-vdW-DF2 search for a saddle and its ends in our DFT code, with the learned potential PET-MAD choosing the steps (196 atoms): 4,922 s on 16 vCPUs (AMD EPYC).", "r²SCAN+rVV10 single point on a slab in our DFT code, with a search for lower electronic states (153 atoms): 431 s on 16 vCPUs (Intel Xeon).", "optB88-vdW single point on a slab in our DFT code, with a search for lower electronic states (153 atoms): 92 s on 16 vCPUs (AMD EPYC).", "RPBE single point on a slab in our DFT code, with a search for lower electronic states (153 atoms): 82 s on 16 vCPUs (AMD EPYC).", "rev-vdW-DF2 single point on a slab in our DFT code, with a search for lower electronic states (196 atoms): 495 s on 32 vCPUs (AMD EPYC).", "r²SCAN+rVV10 single point on a slab in our DFT code, with a search for lower electronic states (196 atoms): 2,392 s on 32 vCPUs (Intel Xeon).", "optB88-vdW single point on a slab in our DFT code, with a search for lower electronic states (196 atoms): 395 s on 32 vCPUs (AMD EPYC).", "RPBE single point on a slab in our DFT code, with a search for lower electronic states (196 atoms): 360 s on 32 vCPUs (AMD EPYC).", "rev-vdW-DF2 force constants of an adsorbate by finite differences in our DFT code, 8 runs (196 atoms): 1,711 to 4,009 s each on 16 vCPUs (AMD EPYC, Intel Xeon)."]}